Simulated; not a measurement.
{"formula": "RhAs4", "space_group": "P2_1/c", "property": "relaxed structure and formation energy", "method": {"name": "r²SCAN", "program": "dft", "known_error": "On compounds other than oxides and halides in our tests, it missed measured formation enthalpies by 0.06 eV per atom and volumes by 1.6% on average. Its competing phases and elements may have used any of our builds. Put on one zero, their energies agreed within 0.13 meV per atom in nine of ten, but about one magnetic run in fifty ended in another state."}, "notes": ["A learned potential took the relaxation's first steps, and DFT finished it. No distortion of lower symmetry was looked for, except any that an order of spins or orbitals brings, so the crystal may be unstable against one.", "The hull is built from a list of measured and predicted phases of these elements, in the same method. Most of those were relaxed by a learned potential and then loosely by DFT, which in a few left the potential's cell as it was.", "In our tests the cohesive energies of 22 transition metals missed by 0.4 eV per atom on average, and a compound carries its elements' errors in proportion.", "The states at the Fermi level are averaged over about 0.1 eV.", "A label such as As1 counts that element's sites, in the structure's order.", "The formation energy is relative to fcc Rh and black As (not its usual form).", "Our list of phases has no other structure of this formula, so none was compared."], "values": {"formation_energy_eV_per_atom": -0.286, "energy_above_hull_meV_per_atom": 108, "cohesive_energy_eV_per_atom": 3.67, "band_gap_eV": 0.0, "states_at_fermi_level_per_eV_per_atom": 0.19, "unenhanced_sommerfeld_coefficient_mJ_per_K2_per_mol_of_atoms": 0.45, "density_g_per_cm3": 7.01, "volume_Å3_per_atom": 19.08, "magnetic_order": "none", "dimensions_of_bonding": 3, "is_polar": false, "nearest_neighbours_Å": {"As–As": 2.44, "Rh–As": 2.5}, "neighbours": {"Rh": "6 As (2 at 2.50, 2 at 2.51 and 2 at 2.54 Å) [RhAs₆ octahedron, angles 85 to 95°]", "As1": "2 As at 2.44 and 2.45 Å and 2 Rh at 2.50 and 2.51 Å", "As2": "3 As (1 at 2.44, 1 at 2.45 and 1 at 2.57 Å) and 1 Rh at 2.54 Å"}, "lowest_mixture_of_other_formulas": [{"formula": "RhAs3", "space_group": "Im-3", "share_of_atoms": 0.8, "formation_energy_eV_per_atom": -0.493, "structure_is_from": "the Materials Project"}, {"formula": "As", "share_of_atoms": 0.2}], "energy_above_that_mixture_meV_per_atom": 108}, "structure": {"cell": {"a": 5.185, "b": 5.152, "c": 7.28, "beta": 101.13}, "sites": [["Rh", "2a", 0, 0, 0], ["As", "4e", 0.2093, 0.1843, 0.7474], ["As", "4e", 0.3666, 0.6681, 0.073]], "relaxed_in": "r²SCAN", "before_relaxation": {"source": "a calculated one from the Alexandria database", "space_group": "P2_1/c", "cell": {"a": 5.228, "b": 5.197, "c": 7.34, "beta": 101.07}, "sites": [["Rh", "2a", 0, 0, 0], ["As", "4e", 0.2072, 0.1848, 0.7471], ["As", "4e", 0.3658, 0.6693, 0.0717]]}}, "notes_on_the_results": {"notes": ["Through its 6 As, Rh shares corners with 4 Rh (Rh–As–Rh 126°).", "No moments survive from a start with parallel spins."]}, "run_times": {"relaxation_and_ground_state": ["The learned potential PET-MAD, first guess at the structure, which DFT may not use (10 atoms): 9 s on 4 vCPUs (AMD EPYC).", "r²SCAN single point, 2 runs (10 atoms): 19 s (168 k-points, light settings) and 28 s (60 k-points, spin-polarised) on 4 vCPUs (Intel Xeon).", "r²SCAN single point, 2 runs (10 atoms): 23 s (168 k-points, spin-polarised, light settings) and 25 s (480 k-points) on 16 vCPUs (Intel Xeon).", "r²SCAN relaxation (10 atoms, 200 k-points, 6 steps): 17 s on 16 vCPUs (Intel Xeon).", "r²SCAN single point with band energies (10 atoms, 224 k-points, bands at 344 k-points): 41 s on 16 vCPUs (Intel Xeon).", "Together these used 32 vCPU-minutes."]}}